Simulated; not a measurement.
{"material": "amorphous SiO₂/largely crystalline HfO₂ with an oxide layer of 75% Al and 25% Ce", "family": "dipole layers between amorphous silica and largely crystalline hafnia", "design": {"dopant": "Al", "codopant": "Ce", "share": 25}, "added_cations_1e14_per_cm2": {"Al": 5.44, "Ce": 1.81}, "method": "Learned potentials made this structure. NEP89 quenched the two films, and PET-MAD relaxed them, and then, with every mass set to 25 u, melted the middle of the stack at 5000 K, held it at 3200 K for 4.5 ps, cooled it to 1400 K in 9 ps and then to 100 K, and relaxed it. r²SCAN at 500 eV (PAW, Γ point, dipole correction) then relaxed it for up to 12 steps, towards 0.12 eV/Å. Atoms tagged 0 stayed where the potentials put them, and those tagged 2 moved as one body. The undoped stacks' and crystalline oxides' values were calculated beforehand in the DFT code, with the same PAW files. A threshold shift is the vacuum step of a blank, which is the same stack with a layer of HfO₂, less this stack's.", "check_against_measurements": "This method missed its check: for six elements, differences between mean shifts were 0.32 V off, where 0.25 was allowed and predicting no change gives 0.44. That supports a large change's direction, and not its size. The other quantities are unchecked. Measured with Al alone, in other stacks: +40 mV for each 10¹⁴/cm² (Suarez-Segovia et al., IEEE Electron Device Letters), and +0.12 V for 0.56 nm of its oxide (Zheng et al., IEEE Transactions on Electron Devices, 2022). No measured shift was compared for Ce.", "limits": "There is no silicon channel, gate metal or fixed charge, and the layer was put at the interface by hand. The potentials have no explicit long-range electrostatics. PET-MAD's energies favour large dipoles more than r²SCAN's do, so it probably exaggerates differences between layers. The slab's free faces can set its gap. The melt's height is fixed by an assumed volume for each oxide, which the added thickness mostly repeats.", "note": "This is one small glass. Its step scatters from glass to glass by 0.6 to 1.2 V, depending on the layer, so only the mean of many is a prediction. A state's shares are as the DFT code divides it among the atoms, and another division would give other shares.", "zero_of_the_shifts": "The blank only adds HfO₂ to HfO₂, which should shift nothing, yet its vacuum step lies 0.26 ± 0.05 V from that of the stack with no layer, for an unknown cause. So the zero of these shifts is unsure by about that much, and those from the blank were mostly more negative than the measured ones. This layer's mean shift is negative from the blank and positive from the stack with no layer, so the calculation doesn't show which way it moves a threshold.", "threshold_shift_of_all_cells_V": {"mean": -0.021, "standard_error": 0.073, "cells": 122, "mean_from_the_stack_with_no_layer": 0.248}, "r2SCAN": {"vacuum_step_hafnia_less_silica_eV": -1.377, "slab_gap_eV": 1.899, "highest_filled_state_shares": {"Si": 0.0, "O": 0.93, "Hf": 0.05, "Al": 0.0, "Ce": 0.01}, "lowest_empty_state_shares": {"Si": 0.0, "O": 0.04, "Hf": 0.0, "Al": 0.0, "Ce": 0.96}, "threshold_shift_V": -0.402, "largest_force_left_eV_per_angstrom": 0.095, "dopants": {"Al": {"effective_coordination_number": 4.43, "oxygen_bond_angstrom": 1.819, "share_of_its_oxygens_on_Si": 0.42, "share_of_its_oxygens_on_Hf": 0.62}, "Ce": {"effective_coordination_number": 4.08, "oxygen_bond_angstrom": 2.169, "share_of_its_oxygens_on_Si": 0.12, "share_of_its_oxygens_on_Hf": 0.75}}, "Si_O_Si_bridges": 40, "oxygens_on_one_Si": 16, "O_O_bonds": 0}, "structure_from_the_learned_potentials": {"cell_angstrom": [10.5, 10.5, 29.0], "elements": "Si O O Si O O O O O O O O O O Si O O O O Si O Si O Si O O O Si O O Si O Si Si O O O O O Si O O Si Si Si Si Si O O O O O O Si Si O O O Si Si Si Si O O O O O O Si Si O O O O O Hf O O Hf Hf O O O Hf Hf O Hf O Hf O O Hf O O O O O O O O O O Hf Hf O Hf O Hf Hf Hf O O Hf O O O O O O O O Hf O O O O O O Hf O O Hf O Hf Hf O Hf O Hf Hf Hf O O O O Al O O Al O Al O O Ce Ce Al O O O Al O Al O O O", "tags": "011000001100101101111111010100100110011011101011111001101100001100000110122221121212221222111222221221211121111121112211121121211222111122212122111111111111111111111", "positions_angstrom": [[5.218, 5.362, 8.154], [1.14, 6.701, 12.347], [7.879, 6.477, 9.626], [4.324, 3.213, 6.265], [1.137, 1.319, 6.081], [6.629, 0.207, 6.283], [0.399, 10.289, 8.235], [4.559, 6.758, 7.595], [1.426, 3.506, 10.557], [9.16, 7.545, 11.761], [2.836, 3.386, 5.623], [2.194, 7.564, 6.811], [0.718, 8.135, 10.192], [7.838, 1.337, 8.401], [1.002, 2.511, 9.332], [10.138, 5.617, 10.289], [4.456, 1.588, 6.394], [8.987, 9.331, 9.812], [3.203, 0.444, 14.95], [7.53, 4.178, 13.499], [5.243, 5.45, 9.757], [4.275, 9.964, 9.575], [4.974, 0.906, 12.429], [4.017, 1.714, 11.479], [0.028, 6.51, 5.662], [8.727, 1.688, 10.82], [10.154, 7.907, 7.816], [0.158, 6.914, 11.121], [5.563, 3.87, 5.389], [4.366, 4.037, 7.688], [10.115, 1.134, 11.456], [4.326, 9.26, 6.442], [7.028, 4.199, 6.091], [8.882, 5.312, 9.181], [7.298, 9.336, 11.959], [3.38, 8.829, 8.807], [7.637, 2.713, 6.299], [5.063, 9.121, 10.687], [3.514, 0.729, 10.26], [1.472, 2.885, 6.36], [1.358, 4.285, 13.125], [5.725, 1.016, 14.988], [5.79, 8.661, 12.047], [0.607, 7.782, 6.493], [2.133, 5.71, 13.235], [0.201, 0.11, 6.614], [8.769, 9.179, 11.415], [9.829, 10.175, 12.111], [0.16, 2.123, 12.607], [8.21, 2.74, 13.658], [8.07, 3.912, 9.497], [1.792, 2.91, 7.951], [9.182, 0.542, 6.302], [1.443, 3.04, 12.149], [8.576, 2.385, 9.367], [9.522, 5.233, 7.712], [4.709, 3.091, 11.012], [0.775, 1.144, 10.296], [10.381, 8.952, 9.048], [7.81, 1.194, 6.799], [5.103, 0.162, 6.835], [3.623, 8.076, 7.382], [10.025, 2.652, 8.709], [2.729, 2.126, 12.38], [5.194, 0.178, 8.443], [0.514, 9.245, 5.778], [6.644, 5.122, 7.386], [0.252, 3.848, 5.886], [9.777, 5.136, 6.125], [2.065, 0.45, 16.132], [2.269, 6.06, 14.772], [8.309, 4.967, 5.403], [0.211, 4.48, 16.286], [5.689, 8.608, 21.786], [5.69, 5.889, 21.602], [2.192, 7.144, 23.184], [2.192, 5.89, 21.602], [8.755, 5.182, 18.003], [9.062, 5.797, 16.119], [5.687, 1.888, 23.175], [9.255, 2.426, 17.721], [3.937, 0.595, 23.54], [3.776, 7.278, 19.679], [7.438, 9.726, 22.072], [0.44, 4.481, 22.089], [2.186, 3.363, 21.793], [3.883, 8.657, 18.076], [7.436, 3.036, 23.609], [9.186, 1.888, 23.178], [9.189, 3.367, 21.797], [7.242, 3.215, 16.271], [4.055, 3.683, 18.072], [7.448, 10.006, 19.961], [7.438, 8.29, 23.606], [2.182, 0.64, 21.588], [9.193, 5.894, 21.608], [9.186, 0.641, 21.589], [2.191, 8.61, 21.785], [7.5, 5.016, 19.988], [0.437, 3.035, 23.611], [5.687, 0.637, 21.588], [6.13, 7.054, 11.929], [3.939, 4.478, 22.082], [2.099, 0.555, 19.501], [5.869, 7.905, 18.467], [5.573, 6.209, 19.5], [3.941, 8.292, 23.604], [2.116, 6.132, 19.398], [0.746, 3.186, 17.991], [7.414, 3.553, 18.312], [5.692, 5.011, 17.92], [5.062, 8.977, 13.42], [5.69, 7.142, 23.184], [1.092, 9.692, 16.219], [4.469, 2.667, 16.368], [5.508, 2.723, 19.001], [7.436, 0.594, 23.545], [3.942, 5.847, 23.557], [2.617, 2.453, 18.758], [0.15, 6.982, 19.219], [0.386, 4.562, 19.827], [3.94, 9.727, 22.068], [7.721, 2.054, 19.685], [0.305, 9.948, 20.051], [7.44, 5.847, 23.562], [2.028, 9.179, 18.741], [9.19, 8.613, 21.794], [9.226, 9.65, 17.954], [9.215, 0.642, 19.407], [5.69, 3.362, 21.79], [0.447, 5.848, 23.565], [2.186, 1.888, 23.176], [5.915, 3.954, 13.85], [5.976, 0.854, 19.582], [5.152, 4.879, 11.63], [8.432, 0.245, 15.56], [0.441, 9.728, 22.07], [0.434, 0.594, 23.545], [9.192, 7.145, 23.19], [0.394, 8.536, 17.758], [7.439, 4.481, 22.087], [4.118, 10.217, 19.805], [3.937, 3.036, 23.606], [0.444, 8.291, 23.604], [3.868, 4.818, 19.899], [9.401, 5.669, 19.667], [7.871, 7.413, 16.228], [0.106, 7.044, 16.356], [7.665, 6.471, 11.343], [3.164, 0.359, 17.414], [1.556, 5.909, 16.341], [2.432, 7.175, 17.466], [3.538, 5.599, 12.442], [9.232, 1.973, 15.433], [7.144, 9.176, 16.836], [4.652, 0.1, 13.907], [1.172, 1.809, 16.381], [4.887, 9.272, 16.394], [6.076, 0.547, 17.628], [5.85, 2.793, 15.236], [2.22, 4.788, 17.739], [4.693, 0.698, 16.453], [8.363, 5.277, 14.326], [7.343, 4.839, 11.978], [0.422, 1.773, 19.432]]}, "structure_after_r2SCAN": {"cell_angstrom": [10.5, 10.5, 29.0], "elements": "Si O O Si O O O O O O O O O O Si O O O O Si O Si O Si O O O Si O O Si O Si Si O O O O O Si O O Si Si Si Si Si O O O O O O Si Si O O O Si Si Si Si O O O O O O Si Si O O O O O Hf O O Hf Hf O O O Hf Hf O Hf O Hf O O Hf O O O O O O O O O O Hf Hf O Hf O Hf Hf Hf O O Hf O O O O O O O O Hf O O O O O O Hf O O Hf O Hf Hf O Hf O Hf Hf Hf O O O O Al O O Al O Al O O Ce Ce Al O O O Al O Al O O O", "tags": "011000001100101101111111010100100110011011101011111001101100001100000110122221121212221222111222221221211121111121112211121121211222111122212122111111111111111111111", "positions_angstrom": [[5.218, 5.362, 8.154], [1.201, 6.709, 12.283], [7.911, 6.528, 9.572], [4.324, 3.213, 6.265], [1.137, 1.319, 6.081], [6.629, 0.207, 6.283], [0.399, 10.289, 8.235], [4.559, 6.758, 7.595], [1.43, 3.541, 10.551], [9.21, 7.579, 11.742], [2.836, 3.386, 5.623], [2.194, 7.564, 6.811], [0.745, 8.154, 10.173], [7.838, 1.337, 8.401], [1.007, 2.535, 9.331], [10.149, 5.631, 10.272], [4.456, 1.588, 6.394], [9.005, 9.357, 9.819], [3.314, 0.679, 14.823], [7.672, 4.351, 13.433], [5.304, 5.474, 9.747], [4.278, 9.964, 9.572], [5.071, 0.928, 12.35], [4.104, 1.746, 11.419], [0.028, 6.51, 5.662], [8.785, 1.718, 10.827], [10.154, 7.907, 7.816], [0.19, 6.924, 11.085], [5.563, 3.87, 5.389], [4.366, 4.037, 7.688], [10.176, 1.163, 11.455], [4.326, 9.26, 6.442], [7.028, 4.199, 6.091], [8.887, 5.322, 9.175], [7.343, 9.368, 11.95], [3.38, 8.829, 8.807], [7.637, 2.713, 6.299], [5.086, 9.127, 10.675], [3.53, 0.739, 10.253], [1.472, 2.885, 6.36], [1.419, 4.319, 13.138], [5.844, 1.198, 14.878], [5.828, 8.699, 12.035], [0.607, 7.782, 6.493], [2.217, 5.741, 13.158], [0.201, 0.11, 6.614], [8.82, 9.217, 11.424], [9.886, 10.205, 12.116], [0.27, 2.121, 12.616], [8.353, 2.921, 13.625], [8.078, 3.919, 9.487], [1.792, 2.91, 7.951], [9.182, 0.542, 6.302], [1.518, 3.083, 12.139], [8.587, 2.391, 9.362], [9.522, 5.233, 7.712], [4.839, 3.094, 10.933], [0.818, 1.165, 10.285], [10.381, 8.952, 9.048], [7.81, 1.194, 6.799], [5.103, 0.162, 6.835], [3.623, 8.076, 7.382], [10.033, 2.648, 8.697], [2.848, 2.229, 12.332], [5.194, 0.178, 8.443], [0.514, 9.245, 5.778], [6.644, 5.122, 7.386], [0.252, 3.848, 5.886], [9.777, 5.136, 6.125], [2.182, 0.755, 15.993], [2.438, 6.22, 14.648], [8.309, 4.967, 5.403], [0.396, 4.795, 16.186], [5.841, 8.934, 21.655], [5.842, 6.215, 21.47], [2.344, 7.47, 23.052], [2.343, 6.216, 21.47], [8.93, 5.446, 17.874], [9.246, 6.064, 15.995], [5.839, 2.214, 23.044], [9.419, 2.721, 17.541], [4.089, 0.921, 23.408], [3.918, 7.579, 19.558], [7.59, 10.052, 21.941], [0.591, 4.807, 21.958], [2.338, 3.689, 21.662], [4.001, 8.938, 17.963], [7.587, 3.361, 23.478], [9.338, 2.214, 23.046], [9.34, 3.692, 21.665], [7.357, 3.395, 16.168], [4.214, 3.967, 17.93], [7.597, 10.313, 19.832], [7.59, 8.616, 23.474], [2.334, 0.966, 21.457], [9.345, 6.22, 21.476], [9.337, 0.967, 21.457], [2.343, 8.936, 21.654], [7.637, 5.328, 19.848], [0.588, 3.361, 23.479], [5.839, 0.963, 21.456], [6.171, 7.096, 11.919], [4.09, 4.804, 21.95], [2.239, 0.859, 19.363], [6.013, 8.185, 18.34], [5.723, 6.487, 19.365], [4.092, 8.618, 23.473], [2.271, 6.431, 19.274], [0.91, 3.495, 17.845], [7.559, 3.839, 18.167], [5.848, 5.294, 17.773], [5.126, 9.042, 13.416], [5.842, 7.468, 23.053], [1.144, 10.047, 16.067], [4.609, 2.885, 16.258], [5.65, 3.016, 18.884], [7.587, 0.92, 23.413], [4.094, 6.173, 23.425], [2.772, 2.753, 18.628], [0.296, 7.275, 19.062], [0.546, 4.868, 19.7], [4.092, 10.052, 21.937], [7.877, 2.35, 19.521], [0.448, 10.255, 19.925], [7.592, 6.173, 23.431], [2.138, 9.477, 18.587], [9.342, 8.939, 21.663], [9.356, 9.965, 17.813], [9.366, 0.923, 19.288], [5.841, 3.688, 21.659], [0.599, 6.174, 23.434], [2.337, 2.214, 23.045], [6.044, 4.116, 13.75], [6.119, 1.155, 19.459], [5.252, 4.87, 11.605], [8.493, 0.349, 15.39], [0.592, 10.054, 21.939], [0.586, 0.919, 23.414], [9.344, 7.471, 23.059], [0.517, 8.84, 17.597], [7.59, 4.806, 21.956], [4.249, 10.52, 19.677], [4.088, 3.362, 23.474], [0.596, 8.617, 23.472], [4.03, 5.118, 19.756], [9.564, 5.968, 19.53], [8.042, 7.65, 16.164], [0.278, 7.34, 16.194], [7.696, 6.56, 11.28], [3.256, 0.652, 17.286], [1.721, 6.198, 16.22], [2.59, 7.471, 17.326], [3.589, 5.549, 12.333], [9.361, 2.069, 15.366], [7.25, 9.414, 16.726], [4.773, 0.191, 13.866], [1.324, 2.137, 16.22], [4.967, 9.533, 16.264], [6.176, 0.786, 17.52], [5.989, 2.96, 15.128], [2.398, 5.091, 17.611], [4.801, 0.946, 16.35], [8.472, 5.482, 14.247], [7.482, 4.926, 11.897], [0.565, 2.064, 19.253]]}, "run_times": ["melt and quench of 2 cells with the learned potential PET-MAD, 64 runs (165 atoms): 2,062 to 5,563 s each on 4 vCPUs (AMD EPYC, Intel Xeon).", "r²SCAN relaxation, 128 runs (165 atoms): 349 to 7,947 s each on 16 vCPUs (AMD EPYC, Intel Xeon).", "HSE06 single point, 4 runs (165 atoms): 695 to 924 s each on 16 vCPUs (AMD EPYC)."]}